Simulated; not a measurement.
{"formula": "SrZr2Se4", "space_group": "Cmcm", "property": "orbital make-up of the electronic states", "method": {"name": "r²SCAN+rVV10, with Löwdin's projections of the states", "program": "our DFT code", "known_error": "In our tests on 61 crystals, our DFT code and VASP agreed within 0.05 eV on a centre and 1 point on a share nine times in ten, but another choice of orbitals often changes a share by 10 to 60% of itself, and typically moves a centre by 0.1 eV, or by 0.3 for an early metal's d and 0.7 for a metal's p."}, "notes": ["Our DFT code projects the states on free atoms' orbitals, made orthogonal by Löwdin's method, and our own script averages over energy, so counts and shares are approximate.", "A shell's centre is the mean energy of the middle 80% of its filled states, over all its element's atoms, and its marks are the means around their 10% and 90% points. Its count includes its share of the bonds, so a formally empty shell has one too.", "Energies are from the Fermi level, and states are counted down to −17 eV. A shell may have gaps between its marks, so its centre is a mean and needn't be a level. Weight in a distant band can pull a mark far out, and the centre too.", "Densities of states are of both spins, and are converged to about 5%, except beside narrow peaks and in dips. Those at the Fermi level are averaged over about 0.1 eV, so beside a steep edge they take in its tail.", "The rest of the states lies in shells that aren't named, such as most elements' outer s, or in no orbital, as between the atoms. Most metals' empty p shells aren't projected on, so their neighbours' counts and shares take in part of that weight.", "The empty d shell of Sr is projected on for the shares, and not for the counts.", "The d shell of Sr is wide enough to take in part of the neighbours' states, so its weight at the Fermi level can be too high.", "These states are calculated without spin–orbit coupling, which would split Se 4p."], "values": {"filled_shells": {"Zr 4d": {"electrons_per_atom": 2.9, "centre_eV": null, "lower_mark_eV": null, "upper_mark_eV": -0.3}, "Se 4p": {"electrons_per_atom": 4.8, "centre_eV": -4.25, "lower_mark_eV": -5.9, "upper_mark_eV": -2.7}}, "states_at_the_fermi_level_per_eV_per_atom": 0.36, "mean_states_per_eV_per_atom_in_ranges_from_the_fermi_level": {"−1.5 to 0 eV": 0.18, "−0.3 to 0 eV": 0.32, "0 to 0.3 eV": 0.6, "0 to 1.5 eV": 0.84}, "shares_at_the_fermi_level_percent": {"Zr 4d": 81, "Se 4p": 12, "Sr 4d": 2, "the rest": 6}, "states_at_the_fermi_level_per_eV_per_atom_of_its_element": {"Sr 4d": 0.043, "Zr 4d": 1.02, "Se 4p": 0.073}}, "structure": {"cell": {"a": 4, "b": 12.729, "c": 13.467}, "sites": [["Sr", "4c", 0, 0.1181, 0.25], ["Zr", "8f", 0, 0.3775, 0.0605], ["Se", "4a", 0, 0, 0], ["Se", "4c", 0, 0.4365, 0.25], ["Se", "8f", 0, 0.2671, 0.6121]], "relaxed_in": "r²SCAN+rVV10", "starting_structure": "a calculated one from the Alexandria database"}, "ground_state": {"method": "r²SCAN+rVV10", "program": "our DFT code", "energy_above_hull_meV_per_atom": 80, "magnetic_order": "none"}, "notes_on_the_results": {"notes": ["Part of Zr 4d lies far down, among the s bands, which pull its lower mark down to −9.3 eV, and can pull its centre too, which comes out at −3.73 eV, so neither is given as a value.", "Within 1.5 eV of the Fermi level the density of states, per eV and atom and averaged over about 0.1 eV, is highest (1.33) at +1.45 eV. Within 1.5 eV of the Fermi level it is lowest (0.086) at the lower end of that range."]}, "run_times": {"this_property": ["Our DFT code, r²SCAN+rVV10 single point with density of states, 2 runs (14 atoms, 243 k-points, 1,445-point k-mesh for the density of states): 93 s to 1.9 min each on 16 vCPUs (Intel Xeon).", "Of these, the runs added for the analysis of the shells (methods run: r²SCAN+rVV10) used 31 vCPU-minutes.", "Of these, the runs added for the analysis of the Fermi level (methods run: r²SCAN+rVV10) used 25 vCPU-minutes.", "A calculation may also rest on runs that weren't added for it."]}}